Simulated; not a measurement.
{"formula": "LaYGa2", "space_group": "Fm-3m", "property": "optical response and colour of a metal", "method": {"name": "r²SCAN", "program": "dft", "known_error": "In our tests on 21 metals, its reflectance near 633 nm missed the measured one by 4 percentage points in the median, but by 19 to 28 in copper, TiN and AuAl₂, and in an earlier test by 38 in VN."}, "notes": ["The spectrum is that of independent particles, without local fields or spin–orbit coupling. The free electrons' damping isn't calculated, but taken as 0.1 eV. The transitions between bands are smeared by 0.1 eV, and their lifetimes, which would smooth peaks and dips, are left out.", "A reflectance is a flat surface's at normal incidence, and the colour is that of its mirror reflection in daylight. They and ε are means over polarisations. The film is free-standing and has that mean ε, and the sunlight is AM1.5G. The sphere is far smaller than the wavelength, and a value for a range is a mean over photon energy. The dip is the lowest clear local minimum from 390 to 750 nm, and its place is only rough.", "r²SCAN misplaces the f levels of La, so the transitions from or to them are unreliable.", "The lowest plasmon is taken as the first energy at which ε₁ rises through zero with an ε₂ under 2, or under 5 if that zero is sharp. The strongest peak of energy loss can lie far higher. Over 8 eV ε₁ often grazes zero, so the plasmon can be many eV wide, and another zero could have counted. Its energy hasn't been tested against measurement."], "caution": "The crystal's structure or ground state is in some doubt; see the notes after the results.", "structure": {"cell": {"a": 7.346}, "sites": [["La", "4a", 0, 0, 0], ["Y", "4b", 0.5, 0.5, 0.5], ["Ga", "8c", 0.25, 0.25, 0.25]], "relaxed_in": "r²SCAN", "starting_structure": "a calculated one from the Alexandria database"}, "values": {"unscreened_plasma_energy_of_free_electrons_eV": 4.1, "lowest_plasmon_eV": 11.35, "interband_onset_eV": 0.36, "reflectance_percent": {"450 nm": 62, "550 nm": 62, "633 nm": 64, "650 nm": 64}, "permittivity_at_633_nm": {"ε1": -6.9, "ε2": 28}, "dip_in_reflectance": {"wavelength_nm": 420, "reflectance_percent": 58}, "interband_ε2": {"0.5 eV": 4.1, "0.75 eV": 15, "1 eV": 25, "1.25 eV": 54, "1.5 eV": 44, "2 eV": 27, "3 eV": 14, "5 eV": 5.2}, "plasmonic_quality_−ε1/ε2_at_633_nm": 0.25, "colour_CIELAB": {"L*": 84, "a*": 0, "b*": 1, "C*": 1}, "sunlight_absorbed_by_an_opaque_piece_percent": 38, "daylight_through_a_10_nm_film_percent": 17, "absorption_of_a_small_sphere_in_water_um2_per_um3": {"400 to 700 nm": 14, "700 to 1350 nm": 2.9}, "mean_interband_ε2_from_800_to_2500_nm": 30}, "ground_state": {"method": "r²SCAN", "program": "dft", "energy_above_hull_meV_per_atom": 97, "magnetic_order": "none"}, "notes_on_the_results": {"notes": ["The mean ε₁ first rises through zero at 0.60 eV, but with an ε₂ of 17 that is too damped to count as a plasmon. The lowest zero that is sharp, or has little loss, is the plasmon at 11.35 eV.", "Up to 8 eV, the mean ε₂ of the transitions between bands has local peaks of 54 at 1.3 eV and 8.1 at 6.0 eV. It first reaches 1 at 0.36 eV. A clear window, in which it stays under 1 just above the plasmon, is looked for only where the plasmon lies under 5 eV.", "Between 0.5 and 5 eV, a small sphere of it in water absorbs with its most prominent peak at 4.76 eV, where its cross-section for each volume is 105 μm² per μm³ and ε is −2.6 + 4.6i. The sphere's plasmon needs ε₁ near −3.5 and a small ε₂.", "The remaining notes are on the crystal's structure and ground state.", "Another structure of this formula, one from OQMD in space group Amm2, lies 76 meV per atom below the crystal."]}, "run_times": {"this_property": ["r²SCAN single point with independent-particle optics (4 atoms, 9×9×9 k-mesh, 71 bands, k·p interpolation between the k-points): 31 s on 4 vCPUs (Intel Xeon)."]}}